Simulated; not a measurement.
{"formula": "LaCo4P12", "space_group": "Im-3", "property": "electric field gradients and quadrupole couplings", "method": {"name": "r²SCAN", "program": "dft", "known_error": "In our tests on 74 crystals, 83 quadrupole couplings of various elements lay typically 10% from the measured ones, and within 25% four times in five, though small ones can be far off."}, "notes": ["The gradients are for atoms at rest. Vzz is the tensor's principal value of largest size. A coupling is the size of eQVzz/h, for the isotope's tabulated quadrupole moment Q (Stone, IAEA, INDC(NDS)-0833, 2021).", "The remaining notes are on the crystal's structure and ground state.", "r²SCAN puts the magnetic metals Cr, Fe and Co too low in energy beside many of their compounds, so one that has been made can seem unstable, most of all where that element is among its competing phases."], "caution": "Some of these results are doubtful; see the notes after them.", "structure": {"cell": {"a": 7.802}, "sites": [["La", "2a", 0, 0, 0], ["Co", "8c", 0.25, 0.25, 0.25], ["P", "24g", 0, 0.1499, 0.3559]], "relaxed_in": "r²SCAN", "starting_structure": "a calculated one from the Alexandria database"}, "values": {"sites": {"La": {"Vzz_1e21_V_per_m2": 0.0}, "Co": {"Vzz_1e21_V_per_m2": -1.2, "asymmetry": 0.0, "Vzz_axis": "along ⟨111⟩", "isotope": "59Co", "quadrupole_coupling_size_MHz": 12.2, "highest_NQR_line_MHz": 2.62}, "P": {"Vzz_1e21_V_per_m2": -4.35, "asymmetry": 0.86}}}, "ground_state": {"method": "r²SCAN", "program": "dft", "energy_above_hull_meV_per_atom": 103, "magnetic_order": "none"}, "notes_on_the_results": {"notes": ["Among the atoms of Co, Vzz lies along 4 different directions.", "By Löwdin's projections, Co's d orbitals hold 7.97 electrons, and dxy + dx²−y² − (dxz + dyz)/2 − dz² is −0.10, with z along the axis of Vzz. These counts move charge from anions to cations, so they compare only between sites with like neighbours, and to about 0.03 electron. A positive imbalance makes Vzz more positive, but uneven p orbitals, which aren't counted, often outweigh it.", "At P, a coarser mesh of k-points may change the gradient by up to a quarter, or by 0.04 × 10²¹ V/m² where it is small.", "Where the asymmetry is near 1, Vzz's sign and axis say little."]}, "run_times": {"this_property": ["r²SCAN single point with electric field gradients (17 atoms, 864 k-points): 10 s on 16 vCPUs (AMD EPYC).", "r²SCAN single point with electric field gradients (17 atoms, 8×8×8 k-mesh): 14 s on 4 vCPUs (AMD EPYC).", "r²SCAN single point (17 atoms, 8×8×8 k-mesh): 22 s on 4 vCPUs (AMD EPYC).", "Together these used 5.1 vCPU-minutes."]}}